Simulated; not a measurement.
{"material": "amorphous Ge₁₇Se₈₃", "family": "selector and phase-change alloys", "design": {"base": "Se", "second": "Ge", "second_percent": 17, "third": null, "third_percent": 0, "fourth": null, "fourth_percent": 0}, "nominal_atomic_percent": {"Ge": 17.0, "Se": 83.0}, "method": "One cell of this glass, which learned potentials quenched from the melt and DFT then relaxed. One cell's values scatter about the glass's. The melts were cooled under a load, which was chosen to bring six trial glasses near their measured densities. So fast a quench leaves more disorder than a real glass has, and the composition may really crystallise or unmix. VASP then calculated the cells in r²SCAN+rVV10 at one k-point, without spin. A cell counts as relaxed if no force is over 0.15 eV/Å. A learned potential proposes how the ions follow a strain or a field, and directions in which it slides are pinned. That can leave one cell's modulus a fifth too high. The moduli are Voigt's averages, an upper bound. Neighbours are counted within 0.4 Å of the sum of their covalent radii but not across four-membered rings, and their means are over the atoms. The mean bond length averages each kind of bond's median. The formation energy is from the elements' crystals and molecules, whose runs had their own cutoff and k-meshes, with no correction. The electrons' responses are plain r²SCAN's. The spectrum is of independent electrons on a finer mesh, with the empty bands raised by HSE06's shift. Tauc's line is fitted where α is 100,000 to 400,000 per cm. The index is at 1550 nm, from that spectrum alone. The index leaves out the defects' absorption, below the Tauc gap or under 0.25 eV in r²SCAN. A nearly gapless cell's index can be a fifth from the others'.", "check_against_measurements": {"summary": "Against measurements on chalcogenide films and glasses, this method's mean error, and its root-mean-square error in a change, were: density 3% low and 4% (32 cases, and 1 with no value); Young's modulus 14% low and 20% (32 cases); index 7% high and 11% (18 cases); dielectric constant κ 4% high and 24% (8 cases, and 2 with no value); Tauc gap 22% low and 29% (27 cases). Over amorphous materials of all sorts, they were 1% high and 2% for 50 bond lengths, and 1% high and 13% for 53 coordination numbers. Between like materials the Tauc gap did no better than predicting no change. There were too few cases to judge dielectric constant κ. No formation energy or thermal conductivity was compared.", "properties": {"density": {"bar": "met", "least_change_taken_as_resolved": "10%"}, "Young's modulus": {"bar": "missed, with an error in a change of 20%, against a bar of 13% and 44% for predicting no change", "least_change_taken_as_resolved": "22%"}, "refractive index": {"bar": "missed, with an error in a change of 11%, against a bar of 3.5% and 22% for predicting no change", "least_change_taken_as_resolved": "13%"}, "mean bond length": {"bar": "missed, with an error in a change of 2.7% among films, against a bar of 2% and 22% for predicting no change", "least_change_taken_as_resolved": "4%"}, "mean coordination number": {"bar": "missed, with an error in a change of 13% (15% among films), against a bar of 10% and 69% for predicting no change", "least_change_taken_as_resolved": "17%"}}, "failed": {"Tauc gap, between like materials": "an error in a change of 29%, against a bar of 9% and 24% for predicting no change"}}, "atoms_in_the_cell": {"Ge": 17, "Se": 83}, "density_g_per_cm3": 4.202, "youngs_modulus_gpa": 12.48, "mean_coordination": 2.34, "mean_bond_length_angstrom": 2.37, "formation_energy_ev_per_atom": -0.07, "static_dielectric_constant": 7.439, "refractive_index": 2.487, "tauc_gap_ev": 1.699, "bulk_modulus_gpa": 10.143, "shear_modulus_gpa": 4.819, "electronic_dielectric_constant": 6.145, "hse06_gap_between_levels_at_gamma_ev": 2.08, "failures": [], "structure_from_the_learned_potential": {"cubic_cell_side_angstrom": 14.58, "positions_angstrom": {"Ge": [[7.438, 6.181, 10.878], [0.61, 0.099, 9.605], [5.491, 2.729, 4.552], [12.069, 7.358, 0.463], [5.496, 12.233, 7.147], [1.667, 4.772, 4.421], [13.602, 4.355, 7.176], [1.717, 10.754, 3.171], [12.955, 0.764, 12.28], [13.87, 9.561, 7.307], [2.477, 7.416, 1.986], [0.753, 6.724, 9.254], [8.7, 6.993, 14.015], [10.019, 14.499, 8.977], [3.831, 6.192, 10.668], [3.961, 13.445, 10.143], [10.649, 9.846, 8.79]], "Se": [[12.843, 3.82, 0.154], [2.267, 10.785, 11.814], [11.568, 3.113, 6.729], [10.274, 7.599, 9.463], [7.957, 7.258, 1.703], [13.637, 5.902, 13.931], [10.843, 6.075, 2.107], [4.556, 3.777, 6.489], [2.55, 5.234, 8.935], [1.639, 1.71, 11.033], [10.706, 1.485, 12.006], [12.457, 4.367, 2.372], [1.333, 5.37, 2.135], [2.113, 10.707, 0.823], [6.113, 2.301, 0.473], [10.065, 12.22, 14.383], [3.01, 12.613, 3.823], [5.626, 4.658, 10.754], [7.67, 11.54, 6.382], [2.504, 8.646, 4.013], [12.277, 8.352, 6.034], [5.148, 11.576, 3.536], [13.053, 9.142, 1.696], [6.475, 0.598, 5.046], [3.499, 14.216, 1.094], [10.606, 9.953, 6.391], [9.989, 13.065, 10.918], [14.095, 11.334, 3.966], [9.686, 1.97, 3.81], [6.019, 8.503, 1.371], [0.785, 2.774, 7.336], [1.302, 8.422, 7.692], [8.054, 7.134, 8.777], [4.548, 8.442, 10.209], [3.127, 12.919, 12.292], [8.181, 10.855, 14.25], [10.887, 9.757, 2.555], [12.715, 0.047, 14.551], [13.618, 13.496, 10.922], [4.141, 9.442, 12.281], [7.076, 7.841, 12.52], [14.564, 13.265, 0.271], [9.66, 2.18, 1.458], [2.194, 13.237, 8.571], [2.324, 6.106, 12.513], [5.671, 11.971, 9.517], [8.079, 0.816, 0.467], [8.911, 4.655, 13.681], [9.042, 11.138, 10.001], [10.718, 12.007, 2.095], [3.898, 10.567, 6.479], [6.428, 12.973, 2.181], [14.198, 5.672, 5.294], [4.681, 14.373, 6.418], [7.124, 4.107, 3.475], [6.311, 12.246, 14.503], [1.333, 0.399, 1.303], [9.953, 4.612, 7.511], [4.522, 1.026, 13.986], [5.415, 8.846, 6.94], [1.935, 2.412, 4.365], [1.179, 8.605, 0.362], [9.311, 4.815, 11.381], [3.738, 5.639, 5.355], [13.215, 5.699, 9.096], [14.027, 0.875, 7.673], [7.059, 0.763, 10.425], [11.563, 0.544, 4.104], [14.188, 2.712, 11.607], [9.638, 5.984, 5.604], [7.834, 0.312, 8.175], [10.604, 8.262, 13.432], [4.542, 6.65, 1.165], [10.979, 1.98, 9.711], [7.05, 9.47, 5.395], [11.488, 13.343, 7.504], [7.395, 5.858, 5.047], [0.876, 7.643, 11.484], [12.937, 10.07, 9.445], [4.818, 1.149, 10.092], [14.529, 11.633, 6.242], [10.663, 13.336, 5.291], [3.764, 2.663, 2.904]]}}, "structure_relaxed_by_dft": {"cubic_cell_side_angstrom": 14.546, "positions_angstrom": {"Ge": [[7.426, 6.151, 10.861], [0.607, 0.115, 9.577], [5.504, 2.71, 4.51], [12.018, 7.329, 0.538], [5.473, 12.268, 7.12], [1.73, 4.769, 4.404], [13.599, 4.332, 7.125], [1.699, 10.75, 3.161], [12.932, 0.754, 12.285], [13.855, 9.565, 7.303], [2.478, 7.412, 1.975], [0.722, 6.676, 9.214], [8.664, 6.936, 14.007], [9.987, 14.486, 8.931], [3.809, 6.174, 10.629], [3.966, 13.43, 10.118], [10.624, 9.81, 8.782]], "Se": [[12.851, 3.8, 0.293], [2.255, 10.774, 11.778], [11.579, 3.106, 6.599], [10.265, 7.559, 9.47], [7.95, 7.224, 1.725], [13.618, 5.891, 13.999], [10.785, 6.072, 2.191], [4.574, 3.746, 6.448], [2.525, 5.199, 8.886], [1.632, 1.766, 10.952], [10.68, 1.481, 11.958], [12.468, 4.412, 2.477], [1.336, 5.358, 2.123], [2.066, 10.724, 0.812], [6.102, 2.225, 0.454], [10.014, 12.139, 14.323], [2.965, 12.616, 3.864], [5.603, 4.639, 10.713], [7.649, 11.634, 6.317], [2.57, 8.663, 3.983], [12.284, 8.35, 6.009], [5.099, 11.575, 3.583], [13.03, 9.129, 1.733], [6.488, 0.568, 5.016], [3.461, 14.132, 1.09], [10.57, 9.908, 6.381], [9.936, 13.047, 10.873], [14.055, 11.338, 3.977], [9.579, 1.929, 3.782], [6.015, 8.51, 1.398], [0.813, 2.734, 7.267], [1.312, 8.418, 7.714], [8.06, 7.087, 8.756], [4.534, 8.408, 10.151], [3.194, 12.868, 12.289], [8.141, 10.743, 14.262], [10.865, 9.768, 2.585], [12.631, 0.095, 0.016], [13.632, 13.46, 10.959], [4.091, 9.383, 12.236], [7.072, 7.824, 12.496], [14.453, 13.247, 0.38], [9.583, 2.162, 1.429], [2.181, 13.191, 8.565], [2.29, 6.072, 12.458], [5.681, 11.961, 9.485], [8.063, 0.747, 0.406], [8.841, 4.593, 13.658], [8.978, 11.155, 9.879], [10.688, 12.009, 2.061], [3.883, 10.561, 6.502], [6.361, 12.927, 2.156], [14.26, 5.726, 5.323], [4.651, 14.425, 6.408], [7.1, 4.136, 3.424], [6.257, 12.128, 14.468], [1.302, 0.367, 1.397], [9.94, 4.548, 7.438], [4.469, 1.0, 13.927], [5.488, 8.892, 6.923], [1.948, 2.403, 4.316], [1.187, 8.592, 0.337], [9.266, 4.738, 11.362], [3.804, 5.645, 5.315], [13.141, 5.668, 9.037], [13.992, 0.859, 7.62], [7.042, 0.704, 10.397], [11.477, 0.508, 4.069], [14.153, 2.715, 11.643], [9.616, 5.989, 5.582], [7.817, 0.385, 8.097], [10.576, 8.202, 13.432], [4.555, 6.653, 1.159], [10.983, 1.991, 9.668], [7.05, 9.556, 5.326], [11.483, 13.344, 7.467], [7.366, 5.832, 5.061], [0.839, 7.607, 11.434], [12.902, 10.079, 9.443], [4.822, 1.16, 10.04], [0.021, 11.619, 6.241], [10.65, 13.234, 5.267], [3.784, 2.598, 2.852]]}}, "run_times": ["melt and quench on a learned NEP in LAMMPS, and an anneal on PET-MAD-S 1.6, 6 runs (100 atoms): 714 to 1,225 s each on 4 vCPUs (AMD EPYC, Intel Xeon).", "r²SCAN+rVV10 relaxation in VASP, 6 runs (100 atoms): 388 to 1,290 s each on 16 vCPUs (AMD EPYC, Intel Xeon).", "r²SCAN response to a field in VASP, 4 runs (100 atoms): 1,010 to 2,191 s each on 16 vCPUs (AMD EPYC, Intel Xeon).", "r²SCAN+rVV10 force constants in VASP, 4 runs (100 atoms): 502 to 687 s each on 16 vCPUs (AMD EPYC, Intel Xeon).", "r²SCAN+rVV10 elastic constants in VASP, 6 runs (100 atoms): 728 to 1,919 s each on 16 vCPUs (AMD EPYC, Intel Xeon).", "HSE06 levels in VASP, 4 runs (100 atoms): 165 to 263 s each on 16 vCPUs (AMD EPYC, Intel Xeon).", "r²SCAN optical spectrum in VASP, 4 runs (100 atoms): 446 to 645 s each on 16 vCPUs (AMD EPYC, Intel Xeon)."]}